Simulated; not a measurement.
{"formula": "BaCuAs2O7", "space_group": "P2_1/c", "property": "effective masses", "method": {"name": "r²SCAN without spin–orbit coupling or phonons, as the bare bands' conductivity masses, averaged over each edge's carriers at 300 K", "program": "The DFT code and BoltzTraP2 26.3.1", "known_error": "We have no test on magnets or on bands as narrow as its electrons' and holes', whose masses depend strongly on the functional, and whose real carriers often hop as small polarons."}, "notes": ["A carrier's mass is the harmonic mean over directions.", "The distance to the next band is the least at one k-point, among the states within 0.1 eV of the edge.", "The moments are held in their order, which a real crystal may have lost at 300 K. Another order, even of nearly the same energy, can halve or double a heavy mass.", "Values are capped at 50 mₑ. A heavier mass is only rough, and the interpolation's noise can make it far too light.", "Coordinates of k are in the reciprocal axes of the conventional cell.", "The remaining notes are on the crystal's structure and ground state.", "r²SCAN can choose the wrong magnetic order, or give one to a crystal that really has none."], "caution": "Some of these results are doubtful; see the notes after them.", "structure": {"cell": {"a": 5.821, "b": 8.441, "c": 14.154, "beta": 112.73}, "sites": [["Ba", "4e", -0.0012, 0.1509, 0.2132], ["Cu", "4e", 0.3388, 0.6402, 0.6208], ["As", "4e", 0.336, 0.1821, 0.0064], ["As", "4e", 0.4036, 0.0336, 0.6557], ["O", "4e", 0.1012, 0.1587, 0.8948], ["O", "4e", 0.1609, 0.0585, 0.6874], ["O", "4e", 0.3041, 0.0909, 0.1074], ["O", "4e", 0.3308, 0.1136, 0.5336], ["O", "4e", 0.3365, 0.6249, 0.7621], ["O", "4e", 0.3713, 0.649, 0.488], ["O", "4e", 0.4911, 0.6538, 0.1498]], "relaxed_in": "r²SCAN", "starting_structure": "a calculated one from the Materials Project"}, "values": {"electron_mass_mₑ": "over 50", "electron_masses_by_direction_mₑ": {"at 18° from the normal to the ab plane": 40, "along b": "over 50", "at 18° from a": "over 50"}, "electron_density_of_states_mass_mₑ": 19, "effective_density_of_conduction_states_at_300_K_per_cm3": 2.2e+21, "conduction_bottom_at": "zone-boundary point k = (0.5, 0, 0)", "distance_to_the_next_conduction_band_of_its_spin_eV": 0.0, "hole_mass_mₑ": 18, "hole_masses_by_direction_mₑ": {"at 23° from [101]": 12, "along b": 14, "at 24° from [10−1]": "over 50"}, "hole_density_of_states_mass_mₑ": 12, "effective_density_of_valence_states_at_300_K_per_cm3": 1e+21, "valence_top_at": "zone-boundary point k = (0.5, 0.5, 0)", "distance_to_the_next_valence_band_of_its_spin_eV": 0.0}, "ground_state": {"method": "r²SCAN", "program": "dft", "energy_above_hull_meV_per_atom": 0, "magnetic_order": "antiferromagnetic"}, "notes_on_the_results": {"notes": ["The conduction band comes within 0.02 eV of its bottom at the zone-boundary point k = (0.5, 0.5, 0) too.", "Electrons, whose edge lies at the zone-boundary point k = (0.5, 0, 0): 40.0 mₑ at 18° from the normal to the ab plane, 58 along b and 120 at 18° from a, with a harmonic mean of 59. Their band comes within 0.02 eV of that edge at the zone-boundary point k = (0.5, 0.5, 0), where the gap counts as direct. Their density-of-states mass, with all bands and valleys, is 19.5 mₑ. At the edge's own wavevector, the next band of its spin lies 0.03 eV higher. Among the states within 0.1 eV of the edge, that vertical distance falls to zero.", "Holes, whose edge lies at the zone-boundary point k = (0.5, 0.5, 0): 11.5 mₑ at 23° from [101], 14.3 along b and 110 at 24° from [10−1], with a harmonic mean of 18.1. Their density-of-states mass, with all bands and valleys, is 11.7 mₑ. At the edge's own wavevector, the next band of its spin lies 0.08 eV lower. Among the states within 0.1 eV of the edge, that vertical distance falls to zero.", "HSE06 puts the valence top at zone-boundary point k = (0, 0.5, 0), so the holes' masses may differ from these.", "The gap of these bands, 1.94 eV, is well under HSE06's, 4.34, but HSE06 can overstate the gaps of such compounds, so either may be the nearer.", "The interpolation failed our checks on a uniform k-mesh of 105 points, so these masses are from one of 240, with any finer points near the band edges.", "The remaining notes are on the crystal's structure and ground state.", "Without a U, the gap in r²SCAN of a compound with moments on an open d shell can be several times too narrow."]}, "run_times": {"this_property": ["r²SCAN single point with band energies, 14 runs (44 atoms, 60 k-points, spin-polarised): from 2.0 min (bands at 33 k-points) to 6.5 min (bands at 160 k-points) on 16 vCPUs (AMD EPYC), summing to 65 min.", "BoltzTraP2, band interpolation and Boltzmann transport, 2 runs (44 atoms, 12 bands): 4 s (73 irreducible k-points) and 9 s (477 irreducible k-points) on 4 vCPUs (AMD EPYC).", "Together these used 17 vCPU-hours."]}}